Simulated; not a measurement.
{"formula": "ScZrPt2Zn2", "space_group": "P-3m1", "property": "Bader charges", "method": {"name": "r²SCAN, with Bader's analysis of the density", "program": "our DFT code", "known_error": "In our tests on over 100 crystals, our DFT code's and VASP's mean charges of an element differed by 0.01 e in the median, and by about 0.3 e at most, in perchlorates, where our DFT code's match a calculation with all the electrons."}, "notes": ["A Bader charge is not an oxidation state: in a salt it's usually smaller, and in an alloy it also counts how the atoms share the space.", "Our own script averages the atoms' charges, and gives any maximum of the density on a bond between two like atoms of a non-metal or metalloid to those atoms.", "Electrons between the atoms, as in an electride, count as an atom's unless the density has a maximum there.", "The values leave out spin–orbit coupling."], "structure": {"cell": {"a": 4.396, "c": 6.065}, "sites": [["Sc", "1a", 0, 0, 0], ["Zr", "1b", 0, 0, 0.5], ["Pt", "2d", "1/3", "2/3", 0.2537], ["Zn", "2d", "1/3", "2/3", 0.7568]], "relaxed_in": "r²SCAN", "starting_structure": "a calculated one from the Alexandria database"}, "values": {"mean_charges_e": {"Sc": 1.61, "Zr": 1.7, "Pt": -1.7, "Zn": 0.04}, "mean_basin_volumes_Å3": {"Sc": 10.6, "Zr": 13.8, "Pt": 24.8, "Zn": 13.7}}, "ground_state": {"method": "r²SCAN", "program": "our DFT code", "energy_above_hull_meV_per_atom": 91, "magnetic_order": "none"}, "run_times": {"this_property": ["Our DFT code, r²SCAN single point with Bader charges (6 atoms, 972 k-points): 22 s on 4 vCPUs (Intel Xeon)."]}}